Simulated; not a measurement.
{"formula": "Sm3NS3", "space_group": "Pnma", "property": "relaxed structure and formation energy", "method": {"name": "r²SCAN", "program": "our DFT code", "known_error": "On compounds of trivalent lanthanides with 4f in the core in our tests, it missed measured volumes by 1.5% and five formation enthalpies by 0.1 eV per atom on average. Its competing phases and elements may have used any of our builds. Put on one zero, their energies agreed within 0.13 meV per atom in nine of ten, but about one magnetic run in fifty ended in another state."}, "notes": ["A learned potential took the relaxation's first steps, and DFT finished it. No distortion of lower symmetry was looked for, except any that an order of spins or orbitals brings, so the crystal may be unstable against one.", "The hull is built from a list of measured and predicted phases of these elements, in the same method. Most of those were relaxed by a learned potential and then loosely by DFT, which in a few left the potential's cell as it was.", "A label such as Sm1 counts that element's sites, in the structure's order.", "Our list of phases has no other structure of this formula, so none was compared.", "Sm is calculated as trivalent, with its 4f electrons held in the core, so their moment and levels are left out. Its PAW file is pslibrary's, regenerated with an added f projector that was set by agreement with VASP.", "The gap in r²SCAN is typically 20 to 30% too narrow, by our tests."], "values": {"formation_energy_eV_per_atom": -2.25, "energy_above_hull_meV_per_atom": 0, "band_gap_eV": 1.59, "gap_is_direct": true, "least_direct_gap_eV": 1.59, "density_g_per_cm3": 5.96, "volume_Å3_per_atom": 22.34, "magnetic_order_without_4f_moments": "none", "dimensions_of_bonding": 3, "is_polar": false, "nearest_neighbours_Å": {"Sm–N": 2.23, "Sm–S": 2.78}, "neighbours": {"Sm1": "2 N at 2.34 Å (115° apart) and 5 S at 2.84 to 3.30 Å [1 more S at 3.91 Å]", "Sm2": "1 N at 2.23 Å and 5 S (2 at 2.81, 2 at 2.83 and 1 at 3.06 Å) [SmNS₅ octahedron, uneven bonds, angles 80 to 105°]", "Sm3": "1 N at 2.30 Å and 6 S (2 at 2.78, 2 at 2.96 and 2 at 3.12 Å)", "N": "4 Sm (1 at 2.23, 1 at 2.30 and 2 at 2.34 Å)", "S1": "6 Sm at 2.81 to 3.30 Å", "S2 and S3": "5 Sm at 2.78 to 3.01 Å"}, "shortest_distances_of_other_pairs_Å": {"Sm–Sm": 3.5}, "lowest_mixture_of_other_formulas": [{"formula": "Sm4N2S3", "space_group": "C2/m", "share_of_atoms": 0.643, "formation_energy_eV_per_atom": -2.165, "structure_is_from": "the Materials Project"}, {"formula": "Sm2S3", "space_group": "Pnma", "share_of_atoms": 0.357, "formation_energy_eV_per_atom": -2.397, "structure_is_from": "the Materials Project"}], "energy_above_that_mixture_meV_per_atom": -2}, "structure": {"cell": {"a": 12.165, "b": 3.944, "c": 13.036}, "sites": [["Sm", "4c", 0.0456, 0.25, 0.1464], ["Sm", "4c", 0.0732, 0.25, 0.6298], ["Sm", "4c", 0.2154, 0.25, 0.863], ["N", "4c", 0.0396, 0.25, 0.7981], ["S", "4c", 0.0889, 0.25, 0.3959], ["S", "4c", 0.274, 0.25, 0.1935], ["S", "4c", 0.3655, 0.25, 0.4928]], "relaxed_in": "r²SCAN", "before_relaxation": {"source": "a calculated one from the Materials Project", "space_group": "Pnma", "cell": {"a": 12.176, "b": 3.948, "c": 13.025}, "sites": [["Sm", "4c", 0.0453, 0.25, 0.1465], ["Sm", "4c", 0.0733, 0.25, 0.63], ["Sm", "4c", 0.2155, 0.25, 0.8632], ["N", "4c", 0.0401, 0.25, 0.7982], ["S", "4c", 0.0885, 0.25, 0.3951], ["S", "4c", 0.2739, 0.25, 0.1933], ["S", "4c", 0.3654, 0.25, 0.4928]]}}, "notes_on_the_results": {"notes": ["Through its 2 N and 5 S, Sm1 shares edges with 11 Sm, and corners with 5 Sm. Through its 1 N and 5 S, Sm2 shares a face with 1 Sm, edges with 7 Sm, and corners with 9 Sm (Sm–S–Sm 101 to 167°). Through its 1 N and 6 S, Sm3 shares faces with 3 Sm, edges with 6 Sm, and corners with 8 Sm.", "The formation energy is relative to rhombohedral Sm (with weak antiferromagnetic 5d moments in r²SCAN; another order or stacking of that metal may lie slightly lower), N₂ molecules and orthorhombic S₈.", "The relaxed crystal is itself among the listed phases, one from the Materials Project, and the Materials Project or the COD lists a sample in its space group.", "Formation energies here have false steps from one lanthanide to the next. The energy above the hull mostly cancels these steps. These calculations overstate the lanthanides' contraction. In our r²SCAN tests against measured cells, insulators' volumes were typically 2% too large with Pr or Nd and 1 to 2% too small with Dy to Tm, against 0.5% too large with Y, La or Lu. Sm's empty 4f level may really lie below the conduction band, and narrow the gap.", "No moments survive from a start with parallel spins.", "The band gap is direct, at Γ."]}, "run_times": {"relaxation_and_ground_state": ["The learned potential PET-OMat, first guess at the structure, which DFT may not use (28 atoms): 7 s on 4 vCPUs (Intel Xeon).", "Our DFT code, r²SCAN single point (28 atoms, 20 k-points, spin-polarised): 41 s on 4 vCPUs (AMD EPYC).", "Our DFT code, r²SCAN single point (28 atoms, 90 k-points): 18 s on 16 vCPUs (AMD EPYC).", "Our DFT code, r²SCAN relaxation (28 atoms, 20 k-points, 6 steps): 16 s on 16 vCPUs (AMD EPYC).", "Our DFT code, r²SCAN single point with band energies (28 atoms, 20 k-points, bands at 42 k-points): 17 s on 16 vCPUs (AMD EPYC).", "Our DFT code, r²SCAN single point with band energies (28 atoms, 20 k-points, bands at 4 k-points): 25 s on 4 vCPUs (AMD EPYC).", "Together these used 18 vCPU-minutes."]}}